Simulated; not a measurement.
{"material": "amorphous Ga₀.₇Ba₀.₃O₁.₃₅ on Si", "family": "amorphous insulators on silicon, germanium and other cubic channels", "design": {"channel": "Si", "host": "Ga", "guest": "Ba", "share": 0.3, "nitrogen": 0}, "what": "one cell of amorphous Ga₀.₇Ba₀.₃O₁.₃₅", "formula": "Ba14Ga34O65", "method": "Quenched from the melt with the learned potential PET-MAD, which also gave the vibrations, and relaxed with its cell in r²SCAN (our DFT code). The gap with vibrations is from one snapshot, so its difference from the gap at rest is noisy. A gap is at Γ. It passes over one filled level for every 20 anions, and up to as many empty ones that are spread over fewer than ten atoms. The optical permittivity is from r²SCAN in VASP.", "check_against_measurements": {"summary": "This method failed its check, against internal photoemission from one group on 12 channels and photoemission from seven groups on silicon. Between channels, a change in the insulator's conduction edge over the channel's valence edge was 0.68 eV off (root mean square), where 0.5 was allowed and predicting no change gives 0.70. A change of insulator was 0.69 eV off for electrons, against 0.64, and 0.87 for holes, against 0.92. Without silica, both were about twice as far off as predicting no change. Against internal photoemission, the conduction edges of insulators other than silica lay 0.5 eV too low on silicon, on average, and 0.5 eV too high on germanium. Barriers for holes were 0.7 eV too high on average, and Al₂O₃'s and HfO₂'s on silicon 0.9 to 2.3 eV too high. Nine of the alloy channels weren't compared, SiGe among them. The channel's gap, which the barrier for electrons subtracts, is unchecked, as are the density, the permittivity and the bonds.", "properties": {}}, "caveats": ["By our own rule, a cell is partly crystallised if its cations' strongest Bragg peak is over half a perfect crystal's. Glassy ones have 0.15 to 0.4 of it, and some lie between.", "The hybrid's gaps of these glasses can miss those of real films by about 2 eV either way. Silica's is 9.9 eV against a measured 8.9 (Afanas'ev and Stesmans, 2000)."], "quench_ps": 13.8, "partly_crystallised": false, "density_g_cm3": 4.951, "optical_permittivity_zz": 3.199, "gap_ev": {"r2scan": 2.976, "hse06": 4.031, "dielectric_dependent_pbe0": 5.349, "dielectric_dependent_pbe0_with_vibrations": 5.007}, "cations": {"Ba": {"anions_around": 5.929, "median_bond_angstrom": 2.744}, "Ga": {"anions_around": 4.088, "median_bond_angstrom": 1.857}}, "largest_force_left_ev_angstrom": 0.04, "structure_from_learned_potential": {"lattice_angstrom": [[12.164, 0.0, 0.0], [0.0, 12.164, 0.0], [0.0, 0.0, 12.164]], "sites_fractional": [["Ga", 0.2105, 0.997, 0.1753], ["Ba", 0.1166, 0.7262, 0.2676], ["Ba", 0.9596, 0.5403, 0.6766], ["Ba", 0.3272, 0.8211, 0.9915], ["Ga", 0.1371, 0.3141, 0.5921], ["O", 0.721, 0.7501, 0.1086], ["O", 0.4215, 0.922, 0.3572], ["O", 0.0809, 0.8717, 0.8596], ["Ga", 0.5154, 0.1735, 0.4404], ["Ga", 0.9773, 0.7789, 0.5137], ["O", 0.8385, 0.1656, 0.4902], ["O", 0.1887, 0.9722, 0.6886], ["Ga", 0.3274, 0.5448, 0.2782], ["O", 0.1192, 0.9948, 0.0463], ["O", 0.4039, 0.9853, 0.8268], ["O", 0.6393, 0.0612, 0.7936], ["O", 0.1218, 0.737, 0.0426], ["O", 0.9554, 0.8275, 0.1586], ["O", 0.5028, 0.2963, 0.5239], ["Ba", 0.2276, 0.995, 0.4581], ["O", 0.0878, 0.1621, 0.8472], ["Ga", 0.7255, 0.7317, 0.4979], ["Ba", 0.9689, 0.4769, 0.3491], ["Ba", 0.6462, 0.264, 0.7028], ["Ga", 0.6947, 0.7372, 0.7544], ["O", 0.4035, 0.1563, 0.3406], ["Ga", 0.691, 0.5162, 0.5714], ["O", 0.0129, 0.7888, 0.668], ["O", 0.0649, 0.8644, 0.4276], ["Ba", 0.4387, 0.6815, 0.614], ["O", 0.3459, 0.1215, 0.6059], ["Ga", 0.437, 0.0343, 0.2536], ["Ga", 0.6519, 0.146, 0.2152], ["O", 0.5989, 0.4943, 0.6882], ["O", 0.1344, 0.0733, 0.2798], ["O", 0.2508, 0.8559, 0.1959], ["O", 0.803, 0.3674, 0.0619], ["Ga", 0.0733, 0.0695, 0.7248], ["O", 0.9772, 0.6339, 0.4821], ["Ga", 0.0133, 0.294, 0.8078], ["O", 0.8899, 0.268, 0.7223], ["Ga", 0.3995, 0.4299, 0.8142], ["O", 0.573, 0.0554, 0.513], ["Ga", 0.2747, 0.4877, 0.0181], ["Ga", 0.9341, 0.2374, 0.5816], ["O", 0.3712, 0.4999, 0.1361], ["O", 0.6696, 0.6605, 0.882], ["O", 0.9341, 0.1691, 0.0368], ["O", 0.9379, 0.0098, 0.7381], ["Ga", 0.3776, 0.2695, 0.6069], ["Ga", 0.6451, 0.5029, 0.8373], ["O", 0.0096, 0.3528, 0.5131], ["O", 0.1091, 0.3751, 0.7249], ["O", 0.682, 0.5967, 0.4387], ["O", 0.5857, 0.8928, 0.9583], ["O", 0.4399, 0.6024, 0.346], ["Ga", 0.0427, 0.8638, 0.0167], ["Ga", 0.4991, 0.9271, 0.4894], ["O", 0.6315, 0.3537, 0.8917], ["O", 0.5828, 0.0139, 0.2203], ["O", 0.8103, 0.3447, 0.29], ["O", 0.8011, 0.4941, 0.8316], ["O", 0.1311, 0.4949, 0.0621], ["O", 0.8979, 0.851, 0.9555], ["O", 0.2918, 0.616, 0.9434], ["Ga", 0.8623, 0.7457, 0.0679], ["Ga", 0.5531, 0.9402, 0.817], ["O", 0.1916, 0.5067, 0.3027], ["Ba", 0.4007, 0.1807, 0.9582], ["Ga", 0.3468, 0.9989, 0.6892], ["Ga", 0.8639, 0.4655, 0.9621], ["O", 0.0087, 0.3306, 0.1912], ["O", 0.9196, 0.6019, 0.0246], ["O", 0.746, 0.3829, 0.5235], ["O", 0.3459, 0.0578, 0.1339], ["O", 0.5992, 0.2167, 0.0906], ["O", 0.7942, 0.8444, 0.7587], ["Ba", 0.5565, 0.776, 0.2656], ["Ga", 0.8735, 0.2633, 0.1599], ["Ga", 0.0733, 0.1333, 0.0005], ["Ga", 0.936, 0.8671, 0.7954], ["O", 0.0887, 0.6024, 0.8312], ["O", 0.8005, 0.1319, 0.2009], ["O", 0.4973, 0.5227, 0.8933], ["Ga", 0.6213, 0.7522, 0.9943], ["O", 0.4269, 0.2976, 0.7478], ["O", 0.5682, 0.8165, 0.7268], ["O", 0.595, 0.8084, 0.4814], ["O", 0.9912, 0.3813, 0.9319], ["O", 0.7474, 0.6541, 0.6336], ["O", 0.5997, 0.4702, 0.1122], ["Ga", 0.0737, 0.3525, 0.0587], ["Ba", 0.7546, 0.9931, 0.6147], ["Ba", 0.5895, 0.4423, 0.3227], ["Ga", 0.6523, 0.3483, 0.0392], ["O", 0.0729, 0.1641, 0.6031], ["O", 0.8344, 0.8324, 0.4779], ["O", 0.172, 0.2373, 0.0543], ["O", 0.6334, 0.2215, 0.3503], ["O", 0.324, 0.3759, 0.936], ["O", 0.3265, 0.5215, 0.7194], ["Ba", 0.7624, 0.0407, 0.9711], ["Ba", 0.2191, 0.2681, 0.2875], ["O", 0.4978, 0.6973, 0.0662], ["O", 0.3876, 0.8935, 0.5865], ["Ba", 0.9311, 0.9883, 0.3057], ["Ga", 0.1471, 0.8289, 0.7302], ["Ga", 0.7667, 0.2744, 0.4131], ["Ga", 0.2375, 0.6085, 0.8016], ["Ga", 0.4922, 0.5487, 0.0443], ["Ga", 0.0698, 0.6129, 0.9792], ["O", 0.2664, 0.7441, 0.7381], ["O", 0.2631, 0.3182, 0.5188]]}, "structure_after_r2scan": {"lattice_angstrom": [[12.536, 0.046, 0.024], [0.046, 11.987, -0.098], [0.024, -0.098, 11.906]], "sites_fractional": [["Ga", 0.2099, 0.9979, 0.1802], ["Ba", 0.108, 0.7197, 0.2718], ["Ba", 0.9606, 0.5402, 0.6746], ["Ba", 0.3214, 0.8217, 0.9992], ["Ga", 0.1351, 0.3097, 0.589], ["O", 0.723, 0.7498, 0.1103], ["O", 0.427, 0.9237, 0.3589], ["O", 0.0766, 0.8751, 0.8605], ["Ga", 0.5131, 0.1767, 0.4364], ["Ga", 0.9738, 0.7821, 0.5136], ["O", 0.8441, 0.1619, 0.4796], ["O", 0.1895, 0.966, 0.6884], ["Ga", 0.3327, 0.5559, 0.2927], ["O", 0.1163, 0.9915, 0.054], ["O", 0.4053, 0.9803, 0.8307], ["O", 0.6332, 0.0648, 0.7894], ["O", 0.1202, 0.7351, 0.0443], ["O", 0.9527, 0.8259, 0.1618], ["O", 0.4927, 0.3016, 0.5221], ["Ba", 0.2308, 0.983, 0.455], ["O", 0.0854, 0.1576, 0.845], ["Ga", 0.729, 0.735, 0.4956], ["Ba", 0.9545, 0.4763, 0.344], ["Ba", 0.6363, 0.2634, 0.696], ["Ga", 0.6979, 0.7417, 0.7542], ["O", 0.4072, 0.1634, 0.3311], ["Ga", 0.6971, 0.5194, 0.5696], ["O", 0.0104, 0.782, 0.6705], ["O", 0.0607, 0.8697, 0.4313], ["Ba", 0.4391, 0.6725, 0.6162], ["O", 0.3386, 0.1198, 0.6104], ["Ga", 0.4368, 0.0328, 0.2495], ["Ga", 0.6506, 0.1432, 0.2107], ["O", 0.6011, 0.5024, 0.683], ["O", 0.14, 0.082, 0.2861], ["O", 0.2406, 0.8552, 0.215], ["O", 0.7992, 0.3641, 0.0552], ["Ga", 0.0734, 0.0636, 0.7191], ["O", 0.9778, 0.6356, 0.4762], ["Ga", 0.0112, 0.2898, 0.806], ["O", 0.8929, 0.2639, 0.7173], ["Ga", 0.402, 0.4292, 0.8221], ["O", 0.5681, 0.0623, 0.5187], ["Ga", 0.276, 0.4901, 0.0293], ["Ga", 0.9382, 0.2331, 0.5739], ["O", 0.3742, 0.5166, 0.1444], ["O", 0.672, 0.6625, 0.8825], ["O", 0.9366, 0.1617, 0.0357], ["O", 0.9401, 0.0071, 0.7281], ["Ga", 0.373, 0.269, 0.6092], ["Ga", 0.6466, 0.5071, 0.835], ["O", 0.0127, 0.3486, 0.5042], ["O", 0.1043, 0.3729, 0.7238], ["O", 0.6884, 0.5978, 0.4329], ["O", 0.5967, 0.9, 0.958], ["O", 0.4436, 0.6064, 0.3654], ["Ga", 0.0395, 0.8611, 0.0189], ["Ga", 0.5009, 0.9291, 0.495], ["O", 0.6327, 0.3576, 0.887], ["O", 0.5787, 0.0126, 0.2146], ["O", 0.8051, 0.3425, 0.2841], ["O", 0.8005, 0.4951, 0.8263], ["O", 0.1335, 0.4932, 0.0661], ["O", 0.8994, 0.8473, 0.9547], ["O", 0.2921, 0.6146, 0.9456], ["Ga", 0.8609, 0.7453, 0.0691], ["Ga", 0.5524, 0.9413, 0.8158], ["O", 0.2013, 0.514, 0.3102], ["Ba", 0.4126, 0.176, 0.9607], ["Ga", 0.3432, 0.9949, 0.693], ["Ga", 0.8622, 0.4637, 0.958], ["O", 0.0006, 0.3304, 0.1894], ["O", 0.9207, 0.5992, 0.026], ["O", 0.7472, 0.3816, 0.5227], ["O", 0.3448, 0.0429, 0.1283], ["O", 0.5959, 0.2225, 0.0912], ["O", 0.792, 0.8533, 0.7627], ["Ba", 0.5639, 0.7774, 0.2686], ["Ga", 0.8702, 0.2598, 0.1526], ["Ga", 0.0743, 0.13, 0.0009], ["Ga", 0.9346, 0.8661, 0.7924], ["O", 0.0907, 0.599, 0.8312], ["O", 0.7944, 0.1274, 0.191], ["O", 0.4994, 0.5281, 0.8908], ["Ga", 0.6231, 0.7571, 0.9965], ["O", 0.4287, 0.295, 0.7514], ["O", 0.5711, 0.8142, 0.7255], ["O", 0.605, 0.8174, 0.4822], ["O", 0.9893, 0.3814, 0.9321], ["O", 0.7552, 0.6567, 0.6322], ["O", 0.5976, 0.4769, 0.1118], ["Ga", 0.0724, 0.352, 0.0594], ["Ba", 0.7539, 0.9975, 0.6094], ["Ba", 0.5858, 0.4418, 0.3231], ["Ga", 0.6515, 0.3521, 0.0375], ["O", 0.0736, 0.1585, 0.5953], ["O", 0.8357, 0.8348, 0.4774], ["O", 0.1686, 0.2362, 0.0556], ["O", 0.6345, 0.2195, 0.3518], ["O", 0.3372, 0.3759, 0.952], ["O", 0.3259, 0.5125, 0.7221], ["Ba", 0.7682, 0.0387, 0.9595], ["Ba", 0.2184, 0.2773, 0.2967], ["O", 0.4995, 0.7067, 0.0656], ["O", 0.3917, 0.8891, 0.5893], ["Ba", 0.9414, 0.0017, 0.3042], ["Ga", 0.1431, 0.8232, 0.7322], ["Ga", 0.7662, 0.2712, 0.4093], ["Ga", 0.2355, 0.6021, 0.8022], ["Ga", 0.4905, 0.5551, 0.0445], ["Ga", 0.0676, 0.6084, 0.9816], ["O", 0.2598, 0.7373, 0.7337], ["O", 0.2609, 0.318, 0.5204]]}, "run_times": ["r²SCAN and HSE06 on the channel's crystal in our DFT code (8 atoms): 26 s on 16 vCPUs (Intel Xeon).", "melt, quench and vibrations of the glass with PET-MAD, 6 runs (113 atoms): 2,467 to 2,678 s each on 4 vCPUs (AMD EPYC).", "r²SCAN relaxation of the glass in our DFT code, 6 runs (113 atoms): 236 to 598 s each on 16 vCPUs (AMD EPYC, Intel Xeon).", "levels of the glass in our DFT code, once with HSE06 and twice with dielectric-dependent PBE0, 6 runs (113 atoms): 511 to 1,018 s each on 16 vCPUs (AMD EPYC, Intel Xeon).", "melt and quench of the insulator on the channel with PET-MAD, 10 runs (231 atoms): 974 to 4,898 s each on 16 vCPUs (AMD EPYC, Intel Xeon).", "r²SCAN relaxation of the stack in our DFT code, 10 runs (231 atoms): 194 to 571 s each on 16 vCPUs (AMD EPYC, Intel Xeon)."]}